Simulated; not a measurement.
{"formula": "Cu3GaAl2Se6", "space_group": "C2", "property": "point defect", "of": {"defect": "F on Se's site", "site": ["Se", "4c", 0.25, 0.3762, 0.0013]}, "method": {"name": "r²SCAN supercell at one k-point, searched from several starting structures in PBEsol, corrected for its size, and set against HSE06's band edges", "program": "VASP 6.6.1, with our DFT code for the band edges and the permittivity, and pydefect 0.10.1 for the correction", "known_error": "Twenty donors' levels were 0.15 eV from measured ones on average, but the seven deeper than 0.1 eV were 0.4 off and the worst 1.4; formation energies were 0.5 eV off for Schottky and Frenkel pairs, nearly all in halides, and a like calculation of neutral oxygen vacancies was 0.8 eV off."}, "notes": ["F₂ is taken as no richer than at 1000 K and 1 bar, and all else is at 0 K.", "Only the nearest neighbours are listed, so longer bonds may be left out.", "The remaining notes are on the crystal's structure and ground state.", "r²SCAN puts Cu's and Ag's filled d levels too high, so such a compound's gap is typically 0.6 to 1.1 eV too narrow, and can close."], "values": {"host_band_gap_eV": 1.91, "stable_charges": [1, -1], "further_charges_may_be_stable": true, "transition_levels": [{"charges": "+1/-1", "above_valence_band_eV": 1.11, "below_conduction_band_eV": 0.8}], "formation_energy_with_fermi_level_at_valence_band_top_eV": {"+1": 1.35, "0": 2.49, "-1": 3.57}, "formation_energy_with_fermi_level_in_mid_gap_eV": 2.31, "growth_for_these_energies": {"favours_the_defect": "most", "chemical_potentials_from_elements_at_0_K_eV": {"F": -4.76, "Se": -0.91}, "in_equilibrium_with": ["elemental Cu", "solid CuAlSe₂ from the Materials Project", "solid AlF₃ from the Materials Project", "solid GaSe from the Materials Project"]}}, "structure": {"cell": {"a": 7.919, "b": 11.061, "c": 12.521, "beta": 108.43}, "sites": [["Cu", "2a", 0, 0, 0], ["Cu", "2b", 0, 0.2517, 0.5], ["Cu", "4c", 0.1665, 0.5008, 0.3336], ["Cu", "4c", 0.1666, 0.75, 0.8328], ["Ga", "4c", 0.1668, 0.2505, 0.8337], ["Al", "2a", 0, 0.5005, 0], ["Al", "2b", 0, 0.7507, 0.5], ["Al", "4c", 0.1669, 1.0006, 0.3334], ["Se", "4c", 0.0822, 0.6245, 0.1665], ["Se", "4c", 0.0814, 0.8758, 0.6656], ["Se", "4c", 0.0834, 0.3765, 0.6662], ["Se", "4c", 0.0845, 0.1244, 0.1669], ["Se", "4c", 0.25, 0.3762, 0.0013], ["Se", "4c", 0.2495, 0.626, 0.5011]], "relaxed_in": "r²SCAN", "starting_structure": "a guess, made by putting other elements into another crystal's structure, and relaxing or resizing it with learned potentials"}, "ground_state": {"method": "r²SCAN", "program": "our DFT code", "energy_above_hull_meV_per_atom": 1, "magnetic_order": "none"}, "notes_on_the_results": {"notes": ["Charges from +1 to −1 were calculated, in a supercell of 72 atoms whose images lie 11.1 Å apart. There, at one mean-value k-point, away from Γ, VASP relaxed eleven defect structures with PBEsol, and then, with r²SCAN, the best at each charge that the defect held. A relaxation stops, often at its first step in the second functional, once it is predicted to gain under 4 meV more in the first or 8 meV in the second, and that gain is counted. One that runs out of steps may have up to 50 meV left. The size correction (after Kumagai and Oba) uses a static permittivity of 9.6 to 10.1 by axis. Of three sites it is on the one that is lowest at a charge of +1, by 0.03 and 0.06 eV in PBEsol. Its other charges were started only there, and on another site its levels may differ. Of the six sites that Se has, only three were calculated.", "Aligned by the mean electrostatic potential, HSE06's valence-band top lies 0.66 eV below r²SCAN's, and its conduction-band bottom 0.13 eV above r²SCAN's, whose gap is 1.12 eV with the supercell's settings. Unless it is said below, a deep level stays put while those edges move, so its depth changes by that edge's shift.", "The level (+1/−1) takes more than one electron at once, but there the charge 0 lies 0.03 eV higher, so near that a negative U isn't shown.", "At a charge of +1, it has 1 Al at 1.74 Å and 1 Ga at 2.35 Å, where Se had 2 Cu at 2.41 Å, 1 Al at 2.41 Å and 1 Ga at 2.43 Å (of which 2 Cu are now 3.56 to 3.63 Å away), and lies 0.8 Å off the site. At a charge of −1, it has 1 Al at 1.69 Å, where Se had 2 Cu at 2.41 Å, 1 Al at 2.41 Å and 1 Ga at 2.43 Å (of which 2 Cu are now 2.74 to 3.05 Å away and 1 Ga is now 2.73 Å away), and lies 1.1 Å off the site, and one Ga atom has moved 1.1 Å towards the defect's site.", "At a charge of −1 the defect can capture a hole from the valence-band top, which frees 1.08 eV. Its luminescence isn't settled, since with the atoms held the charge of 0 didn't stay on the defect, so these numbers are only for information. The atoms then move, by 11.3 amu^½ Å in mass-weighted distance, and give 0.37 eV to phonons, so the emission peaks at 0.71 eV. Of that relaxation, 0.03 eV is the correction for the cell's size, mostly for the ions' polarisation beyond it. The motion and its forces are only those within the cell. By the forces that set off that motion, the phonons' mean energy is 6 meV, and so the Huang–Rhys factor is 59. That makes the band 0.11 eV wide at half its height in the cold, and 0.33 eV at 300 K. The two states' parabolas cross 0.34 eV up, which is the classical barrier to capture without light. Any error in HSE06's gap passes into these energies. This capture is at the level (0/−1), 1.08 eV above the valence-band top and 0.83 eV below the conduction-band bottom. That isn't among the levels above, since the state at a charge of 0 misses being stable by 0.03 eV where it comes nearest. In that state, with one unpaired electron and 40% of the atoms' spin on one Ga, it has 1 Al at 1.69 Å and 1 Ga at 2.60 Å, where Se had 2 Cu at 2.41 Å, 1 Al at 2.41 Å and 1 Ga at 2.43 Å (of which 2 Cu are now 3.24 to 3.31 Å away), and lies 0.8 Å off the site."]}, "run_times": {"this_property": ["Our DFT code, r²SCAN single point (24 atoms, 24 k-points): 23 s on 4 vCPUs (AMD EPYC).", "Our DFT code, HSE06 single point with band energies (24 atoms, 45 k-points, bands at 1 k-point): 8.0 min on 32 vCPUs (AMD EPYC).", "Our DFT code, r²SCAN single point with band energies (24 atoms, 45 k-points, bands at 4 k-points): 18 s on 16 vCPUs (AMD EPYC).", "Our DFT code, r²SCAN DFPT Γ-point phonons, permittivity and Born charges with their ground state (24 atoms, 45 k-points, 192-point k-mesh for the density and further k-points of its own for the field's response): 12 min on 16 vCPUs (AMD EPYC).", "pydefect, finite-size charge corrections, 18 runs: 2 to 4 s each on 4 vCPUs, summing to 58 s.", "Its runs, timed or not, include those on the perfect crystal, and any on an element, but not those behind its hull of competing phases."]}}